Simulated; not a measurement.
{"formula": "CoOs(NH3)6(SCN)6", "space_group": "P-1", "property": "relaxed structure and formation energy", "method": {"name": "r²SCAN+rVV10", "program": "dft", "known_error": "On molecular and organic crystals with hydrogen in our tests, none with a Hubbard U, it put 14 formation energies 0.1 eV per atom below their measured enthalpies, and made volumes 5% too small, on average. Its competing phases and elements may have used any of our builds. Put on one zero, their energies agreed within 0.13 meV per atom in nine of ten, but about one magnetic run in fifty ended in another state."}, "notes": ["DFT took every step of the relaxation. No distortion of lower symmetry was looked for, except any that an order of spins or orbitals brings, so the crystal may be unstable against one.", "The values with spin–orbit coupling rest on a further run, with no atom moved and the spins started along c. All the others leave it out.", "The hull is built from a list of measured and predicted phases of these elements, in the same method. Most of those were relaxed by a learned potential and then loosely by DFT, which in a few left the potential's cell as it was.", "In our tests the cohesive energies of 22 transition metals missed by 0.4 eV per atom on average, and a compound carries its elements' errors in proportion.", "The formation energy leaves out zero-point energy, which matters with so much hydrogen, and in our tests those of compounds rich in N–H bonds lay 0.06 to 0.19 eV per atom below their measured enthalpies.", "The cohesive energy is relative to free atoms, and not to free molecules.", "A label such as C1 counts that element's sites, in the structure's order.", "Another structure of this formula may hold other molecules, as an isomer does, and then isn't a form of the same compound.", "Without a U, the gap in r²SCAN+rVV10 of a compound with moments on an open d shell can be several times too narrow.", "The magnetic orders were compared without spin–orbit coupling, which is strong on Os, and can change which is lowest.", "r²SCAN+rVV10 can choose the wrong magnetic order, or give one to a crystal that really has none."], "caution": "Some of these results are doubtful; see the notes after them.", "values": {"formation_energy_eV_per_atom": -0.15, "energy_above_hull_meV_per_atom": 148, "cohesive_energy_eV_per_atom": 4.19, "band_gap_eV": 0.55, "gap_is_direct": false, "least_direct_gap_eV": 0.57, "density_g_per_cm3": 2.31, "volume_Å3_per_atom": 11.41, "magnetic_order": "ferromagnetic", "kind_of_order_is_decided_in_this_method": false, "net_moment_μB_per_formula_unit": 1.0, "formation_energy_with_spin_orbit_eV_per_atom": -0.15, "band_gap_with_spin_orbit_eV": 0.51, "dimensions_of_bonding": 0, "is_polar": false, "nearest_neighbours_Å": {"N–H": 1.02, "C–N": 1.17, "C–S": 1.66, "Co–N": 1.95, "Os–S": 2.36}, "neighbours": {"Co": "6 N (2 at 1.95 and 4 at 1.96 Å) [CoN₆ octahedron]", "Os": "6 S (2 at 2.36 and 4 at 2.39 Å) [OsS₆ octahedron, angles 82 to 98°]", "C1, C2 and C3": "1 N at 1.17 Å and 1 S at 1.66 Å (N–C–S 175 to 177°)", "N1, N2 and N5": "3 H at 1.02 Å and 1 Co at 1.95 to 1.96 Å", "N3, N4 and N6": "1 C at 1.17 Å", "H1": "1 N at 1.02 Å, facing 1 S at 2.60 Å (N–H···S 153°)", "H2, H3, H4, H5, H7 and H9": "1 N at 1.02 Å, facing 1 N at 2.10 to 2.23 Å (N–H···N 145 to 155°)", "H6 and H8": "1 N at 1.02 Å, facing 1 N at 2.45 to 2.46 Å (N–H···N 118 to 126°)", "S1, S2 and S3": "1 C at 1.66 Å and 1 Os at 2.36 to 2.39 Å (C–S–Os 109 to 111°)"}, "lowest_mixture_of_other_formulas": [{"formula": "C3H6N6", "space_group": "P2_1/c", "share_of_atoms": 0.568, "formation_energy_eV_per_atom": -0.23}, {"formula": "(NH4)2S", "space_group": "Fm-3m", "share_of_atoms": 0.188, "formation_energy_eV_per_atom": -0.377, "structure_is_from": "OQMD"}, {"formula": "(NH4)2S5", "space_group": "P2_1/c", "share_of_atoms": 0.085, "formation_energy_eV_per_atom": -0.3, "structure_is_from": "the Materials Project"}, {"formula": "CoS2", "space_group": "Pa-3", "share_of_atoms": 0.068, "formation_energy_eV_per_atom": -0.504, "structure_is_from": "the Materials Project"}, {"formula": "OsS2", "space_group": "Pa-3", "share_of_atoms": 0.068, "formation_energy_eV_per_atom": -0.528, "structure_is_from": "the Materials Project"}, {"formula": "C", "share_of_atoms": 0.023}], "energy_above_that_mixture_meV_per_atom": 148}, "structure": {"cell": {"a": 7.988, "b": 8.06, "c": 8.099, "alpha": 100.25, "beta": 96.59, "gamma": 98.47}, "sites": [["Co", "1a", 0, 0, 0], ["Os", "1h", 0.5, 0.5, 0.5], ["C", "2i", 0.1627, 0.6843, 0.4017], ["C", "2i", 0.3164, 0.5824, 0.8439], ["C", "2i", 0.4126, 0.1591, 0.6799], ["N", "2i", 0.0348, 0.911, 0.7671], ["N", "2i", 0.0869, 0.2293, 0.9661], ["N", "2i", 0.1259, 0.8154, 0.3818], ["N", "2i", 0.1809, 0.5893, 0.8831], ["N", "2i", 0.2312, 0.9658, 0.0776], ["N", "2i", 0.4097, 0.1213, 0.8126], ["H", "2i", 0.001, 0.7814, 0.7293], ["H", "2i", 0.0318, 0.0345, 0.3182], ["H", "2i", 0.0412, 0.3231, 0.0414], ["H", "2i", 0.0457, 0.24, 0.8448], ["H", "2i", 0.1604, 0.9406, 0.7527], ["H", "2i", 0.2169, 0.2601, 0.9835], ["H", "2i", 0.2415, 0.8399, 0.0437], ["H", "2i", 0.2665, 0.9973, 0.2057], ["H", "2i", 0.3219, 0.0319, 0.0232], ["S", "2i", 0.2, 0.4959, 0.4369], ["S", "2i", 0.4079, 0.2014, 0.4868], ["S", "2i", 0.487, 0.4213, 0.2031]], "relaxed_in": "r²SCAN+rVV10", "before_relaxation": {"source": "a measured one from the Crystallography Open Database", "space_group": "R-3", "cell": {"a": 12.368, "c": 11.83}, "sites": [["Co", "3a", 0, 0, 0], ["Os", "3b", 0, 0, 0.5], ["C", "18f", 0.009, 0.2603, 0.587], ["N", "18f", 0.0161, 0.8794, 0.9051], ["N", "18f", 0.0207, 0.7181, 0.1047], ["H", "18f", 0.0114, 0.8244, 0.9451], ["H", "18f", 0.035, 0.1612, 0.1318], ["H", "18f", 0.0875, 0.9066, 0.8646], ["S", "18f", 0.0588, 0.889, 0.372]]}}, "measured": ["The calculation began from the structure of COD 1526681 (Zeitschrift für anorganische und allgemeine Chemie 626, 2077, 2000)."], "notes_on_the_results": {"notes": ["The crystal's relaxation began in space group R-3 with 44 atoms in the primitive cell, and didn't keep that symmetry.", "The strongest bonds, judged by their lengths, form separate CoN₆H₁₈ and OsC₆N₆S₆ groups, and the shortest contact between those is N–H at 2.10 Å. Between atoms other than H it is N–N at 3.01 Å.", "Started from a learned potential's guess instead, DFT ends with 24 of the 44 atoms over 0.15 Å from the places that are given, by up to 0.32 Å for S, in a cell that is strained by up to 3%. That is 56 meV higher for all 44 atoms together, though on another k-mesh.", "The formation energy is relative to ferromagnetic fcc Co (lower in r²SCAN+rVV10 than its usual form), hcp Os, graphite, N₂ molecules, H₂ molecules and orthorhombic S₈.", "Another structure of this formula, in space group R-3, lies 1 meV per atom above the crystal, which counts as a tie, and has nearly the same volume.", "The magnetic order is undecided, since the lowest states are too close to rank with confidence. The spins lie 8.0 Å or more apart and hardly couple, so they would be paramagnetic at all but the lowest temperatures.", "The starting structure's symmetry leaves electrons in a partly filled degenerate level, so strains that split it were tried too, and led to this state.", "The band gap is indirect, from the zone-boundary point k = (0.5, 0, −0.5) to Γ. Both edges of the gap belong to the minority spin. The least direct gap within one spin lies at the zone-boundary point k = (0.5, 0, −0.5). Here k is in the reciprocal axes of the conventional cell."]}, "run_times": {"relaxation_and_ground_state": ["The learned potential PET-OMat, first guess at the structure, which DFT may not use (44 atoms): 19 s on 4 vCPUs (AMD EPYC).", "r²SCAN+rVV10 single point, 35 runs: from 6 s (44 atoms, 3×3×3 k-mesh, spin-polarised) to 2.6 min (88 atoms, 64 k-points, spin-polarised, light settings) on 16 vCPUs, summing to 20 min.", "r²SCAN+rVV10 relaxation, 7 runs (spin-polarised): from 20 s (44 atoms, 100 k-points, 2 steps) to 5.3 min (88 atoms, 24 k-points, 14 steps) on 16 vCPUs (AMD EPYC), summing to 13 min.", "r²SCAN+rVV10 single point, 14 runs (spin-polarised): from 15 s (44 atoms, 3×3×3 k-mesh, light settings) to 54 s (88 atoms, 50 k-points, light settings) on 16 vCPUs (AMD EPYC), summing to 8.2 min.", "r²SCAN+rVV10 relaxation, 3 runs (44 atoms, spin-polarised): from 1.8 min (160 k-points, 2 steps) to 6.3 min (100 k-points, 12 steps) on 16 vCPUs (AMD EPYC), summing to 12 min.", "r²SCAN+rVV10 single point with band energies, 3 runs (44 atoms, spin-polarised): from 19 s (36 k-points, bands at 17 k-points) to 70 s (96 k-points, bands at 189 k-points) on 16 vCPUs (AMD EPYC), summing to 2.4 min.", "r²SCAN+rVV10+SOC single point with band energies (44 atoms, 36 k-points, bands at 17 k-points): 54 s on 16 vCPUs (AMD EPYC).", "Together these used 15 vCPU-hours."]}}